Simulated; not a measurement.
{"formula": "YNi2In3", "space_group": "P6/mmm", "property": "relaxed structure and formation energy", "method": {"name": "r²SCAN", "program": "dft", "known_error": "On alloys and other crystals with few anions or none in our tests, it missed measured formation enthalpies by 0.05 eV per atom and volumes by 1.5% on average. Its competing phases and elements may have used any of our builds. Put on one zero, their energies agreed within 0.13 meV per atom in nine of ten, but about one magnetic run in fifty ended in another state."}, "notes": ["The hull is built from a list of measured and predicted phases of these elements, in the same method. Most of those were relaxed by a learned potential and then loosely by DFT, which in a few left the potential's cell as it was.", "In our tests the cohesive energies of 22 transition metals missed by 0.4 eV per atom on average, and a compound carries its elements' errors in proportion.", "The states at the Fermi level are averaged over about 0.1 eV.", "The formation energy is relative to hcp Y (ferromagnetic in r²SCAN, unlike the real metal; the moments lower that metal by about 40 meV per Y atom), ferromagnetic fcc Ni and tetragonal In."], "structure": {"cell": {"a": 5.72, "c": 4.119}, "sites": [["Y", "1a", 0, 0, 0], ["Ni", "2c", "1/3", "2/3", 0], ["In", "3g", 0.5, 0, 0.5]], "relaxed_in": "r²SCAN", "before_relaxation": {"source": "a guess, made by putting other elements into a structure that a learned potential had relaxed, and scaling its cell", "space_group": "P6/mmm", "cell": {"a": 5.589, "c": 4.364}, "sites": [["Y", "1a", 0, 0, 0], ["Ni", "2c", "1/3", "2/3", 0], ["In", "3g", 0.5, 0, 0.5]]}}, "values": {"formation_energy_eV_per_atom": -0.289, "energy_above_hull_meV_per_atom": 142, "cohesive_energy_eV_per_atom": 3.73, "band_gap_eV": 0.0, "states_at_fermi_level_per_eV_per_atom": 0.51, "unenhanced_sommerfeld_coefficient_mJ_per_K2_per_mol_of_atoms": 1.21, "density_g_per_cm3": 7.83, "volume_Å3_per_atom": 19.46, "magnetic_order": "none", "dimensions_of_bonding": 3, "is_polar": false, "nearest_neighbours_Å": {"Ni–In": 2.64, "Y–Ni": 3.3}, "neighbours": {"Y": "6 Ni at 3.30 Å, 12 In at 3.52 Å and 2 Y at 4.12 Å", "Ni": "6 In at 2.64 Å, 3 Y at 3.30 Å and 3 Ni at 3.30 Å", "In": "4 Ni at 2.64 Å, 4 In at 2.86 Å and 4 Y at 3.52 Å [icosahedron]"}, "lowest_mixture_of_other_formulas": [{"formula": "YNiIn2", "space_group": "Cmcm", "share_of_atoms": 0.667, "formation_energy_eV_per_atom": -0.535, "structure_is_from": "the Materials Project"}, {"formula": "NiIn", "space_group": "P6/mmm", "share_of_atoms": 0.333, "formation_energy_eV_per_atom": -0.222, "structure_is_from": "the Materials Project"}], "energy_above_that_mixture_meV_per_atom": 142}, "notes_on_the_results": {"notes": ["DFT reaches this structure both by itself and after a learned potential has taken the relaxation's first steps. No distortion of lower symmetry was looked for, except any that an order of spins or orbitals brings, so the crystal may be unstable against one.", "Another structure of this formula, one built by analogy with a form of YNi₂Al₃, in space group P6/mmm too but with its atoms arranged differently, lies 59 meV per atom below the crystal. That structure has a formation energy of −0.347 eV per atom and 19.3 Å³ per atom, and is listed with 18 atoms in its primitive cell. On its own mesh of k-points, that structure's gap is zero in r²SCAN.", "No lower state came from starting with parallel or opposed spins."]}, "run_times": {"relaxation_and_ground_state": ["The learned potential PET-OMat, first guess at the structure, which DFT may not use (6 atoms): 10 s on 4 vCPUs (AMD EPYC).", "r²SCAN single point, 12 runs: from 8 s (6 atoms, 324 k-points, light settings) to 42 s (12 atoms, 162 k-points, spin-polarised, light settings) on 4 vCPUs (AMD EPYC), summing to 3.1 min.", "r²SCAN single point (12 atoms, 180 k-points, spin-polarised, light settings): 12 s on 16 vCPUs (AMD EPYC).", "r²SCAN relaxation, 3 runs (6 atoms): from 9 s (175 k-points, 4 steps) to 14 s (441 k-points, 5 steps) on 4 vCPUs (AMD EPYC), summing to 33 s.", "r²SCAN relaxation (6 atoms, 972 k-points, 4 steps): 10 s on 16 vCPUs (AMD EPYC).", "r²SCAN single point with band energies (6 atoms, 490 k-points, bands at 171 k-points): 10 s on 4 vCPUs (AMD EPYC).", "Together these used 22 vCPU-minutes."]}}